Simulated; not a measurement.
{"title": "The residual resistivity of amorphous Ti54W36N10", "composition, at.%": {"Ti": 54.3, "W": 35.7, "N": 10.0}, "series": ["The residual resistivity of amorphous Ti–W–N with Ti:W about 3:2", "The residual resistivity of amorphous Ti–W–N with about 10 at.% N"], "method": "The Kubo–Greenwood formula, summed by our own script on the levels and velocities of plane-wave PAW DFT in VASP 6.6.1, in r²SCAN, PBEsol and LDA, all on structures that PBEsol relaxed at 520 eV on 2×2×2 k-points. Each method has one self-consistent run on each cell, on 8 other inequivalent k-points, at 400 eV, with a Gaussian smearing of 0.1 eV and the PBE PAW datasets N, Ti_pv and W. The runs have no spin, and no moments were tried. A periodic cell conducts perfectly by itself, so each one's conductivity, as a mean over directions, was summed with an added scattering rate η of 0.1 to 0.5 eV (a Lorentzian's half width), and fitted to 1/(ρ + aη) + cη. The result is the cells' mean ρ, and the extrapolation is our own. The atoms are at rest, so it leaves out phonons, as well as grain boundaries, surfaces, spin–orbit coupling and localisation beyond the cell.", "structures found by": "Three glasses of 140 atoms in a cube were quenched on the learned potential PET-MAD-XS, which has no spin, with every mass set to 40 u. Each random packing was held at 4200 K for 4 ps, cooled to 1260 K at a fixed volume, in 5 or 20 ps, and then further at zero pressure. The learned potential PET-MAD relaxed its atoms, and PBEsol then relaxed those and its volume. That is a far faster quench than any real one, and a deposited film may be less dense, differently ordered, partly crystalline or of several phases.", "our tests": "We haven't tested the size of the glass's cell, or the speed of its quench.", "lab check": "This method missed its lab check on glasses. r²SCAN (or PBEsol, for one with moments) was off by a factor of 1.5 on average, where our limit for passing is 1.35, against the measured resistivities of 14 amorphous alloys of transition metals with Si, Al or N. It was too low for 12 of them, and sevenfold too low for the richest in Si. It also put two of Ti with Si in the wrong order, among three pairs that differ only in composition. All were of two elements, only one had N, and none had Cu, Ru, Rh, Ir, B, C, O or two transition metals.", "results": {"r²SCAN": {"the residual resistivity, in µΩ·cm": 157, "the same from each cell alone, µΩ·cm": [159, 155, 156], "the same from η of 0.2 to 0.6 eV, µΩ·cm": 156, "states at the Fermi level, per eV and atom": 0.86}, "PBEsol": {"the residual resistivity, in µΩ·cm": 144, "the same from each cell alone, µΩ·cm": [145, 142, 145], "the same from η of 0.2 to 0.6 eV, µΩ·cm": 144, "states at the Fermi level, per eV and atom": 0.95}, "LDA": {"the residual resistivity, in µΩ·cm": 140, "the same from each cell alone, µΩ·cm": [140, 138, 141], "the same from η of 0.2 to 0.6 eV, µΩ·cm": 140, "states at the Fermi level, per eV and atom": 0.96}}, "the methods' range, as % of their mean": 12, "each element's rough share of the states at the Fermi level within the atoms' spheres, in r²SCAN, %": {"Ti": 64, "W": 35, "N": 1}, "the relaxed cells, in PBEsol": {"density, g/cm³": 10.2, "shortest and typical distance from an atom of the first element to the nearest of the second, Å": {"N–N": [2.49, 3.05], "N–W": [2.03, 2.3], "N–Ti": [1.94, 2.01], "W–W": [2.47, 2.59], "W–Ti": [2.41, 2.62], "Ti–Ti": [2.34, 2.7]}}, "the first cell": {"vectors, Å": [[12.835, 0.0, 0.0], [0.0, 12.835, 0.0], [0.0, 0.0, 12.835]], "atoms, Å": [["N", 12.3, 4.12, 5.39], ["N", 3.23, 3.42, 1.59], ["N", 8.01, 6.97, 7.98], ["N", 11.53, 0.7, 4.98], ["N", 6.4, 10.09, 12.77], ["N", 1.27, 1.09, 3.67], ["N", 7.13, 8.88, 10.08], ["N", 7.76, 2.5, 0.36], ["N", 5.68, 6.17, 9.53], ["N", 5.18, 9.76, 8.31], ["N", 4.01, 3.11, 11.83], ["N", 11.24, 11.62, 3.42], ["N", 2.67, 9.91, 1.04], ["N", 8.56, 2.09, 3.01], ["Ti", 12.31, 5.86, 6.59], ["Ti", 8.18, 9.84, 4.49], ["Ti", 4.53, 4.54, 0.41], ["Ti", 12.77, 0.6, 6.72], ["Ti", 4.5, 2.77, 3.13], ["Ti", 8.11, 9.57, 11.73], ["Ti", 11.28, 4.7, 3.6], ["Ti", 11.15, 7.23, 2.25], ["Ti", 4.33, 7.02, 11.21], ["Ti", 5.95, 2.09, 12.35], ["Ti", 0.74, 9.28, 0.22], ["Ti", 6.09, 7.91, 8.54], ["Ti", 10.01, 5.94, 10.72], ["Ti", 1.1, 8.16, 7.82], ["Ti", 5.53, 9.9, 10.92], ["Ti", 2.11, 11.72, 0.29], ["Ti", 9.63, 11.74, 12.78], ["Ti", 7.19, 10.66, 8.8], ["Ti", 2.76, 5.26, 2.36], ["Ti", 9.99, 6.38, 7.75], ["Ti", 10.85, 9.22, 11.26], ["Ti", 7.83, 12.43, 6.12], ["Ti", 8.83, 3.66, 4.25], ["Ti", 0.71, 3.32, 6.87], ["Ti", 2.08, 6.43, 12.79], ["Ti", 12.21, 2.96, 1.28], ["Ti", 6.83, 12.05, 12.61], ["Ti", 10.56, 3.9, 6.43], ["Ti", 0.11, 4.94, 11.31], ["Ti", 2.71, 11.62, 5.83], ["Ti", 0.29, 5.51, 1.62], ["Ti", 11.5, 9.82, 8.92], ["Ti", 7.95, 0.75, 1.62], ["Ti", 5.71, 0.64, 7.8], ["Ti", 3.48, 8.14, 1.66], ["Ti", 8.89, 8.29, 9.27], ["Ti", 9.97, 6.86, 4.8], ["Ti", 12.16, 11.36, 1.7], ["Ti", 7.77, 2.82, 6.97], ["Ti", 12.05, 7.14, 9.49], ["Ti", 10.5, 0.89, 3.12], ["Ti", 7.43, 10.22, 1.64], ["Ti", 7.64, 5.4, 9.2], ["Ti", 8.02, 4.23, 12.04], ["Ti", 9.18, 10.14, 7.07], ["Ti", 3.7, 6.4, 8.6], ["Ti", 12.52, 2.29, 4.46], ["Ti", 9.5, 2.92, 1.35], ["Ti", 7.36, 6.34, 3.9], ["Ti", 2.65, 0.78, 7.87], ["Ti", 10.49, 11.75, 5.27], ["Ti", 4.68, 10.63, 1.25], ["Ti", 7.71, 5.51, 6.49], ["Ti", 11.31, 8.53, 6.49], ["Ti", 7.9, 8.02, 6.28], ["Ti", 6.95, 3.46, 2.04], ["Ti", 9.93, 1.44, 5.93], ["Ti", 5.89, 8.23, 0.43], ["Ti", 3.42, 1.62, 0.6], ["Ti", 6.99, 7.04, 11.14], ["Ti", 9.48, 11.24, 2.65], ["Ti", 4.3, 11.54, 8.72], ["Ti", 11.52, 9.58, 3.87], ["Ti", 3.0, 0.01, 3.16], ["Ti", 1.84, 3.5, 0.03], ["Ti", 3.36, 3.44, 8.21], ["Ti", 1.08, 4.85, 4.46], ["Ti", 3.64, 4.56, 5.23], ["Ti", 6.61, 2.64, 9.54], ["Ti", 0.86, 8.04, 2.46], ["Ti", 0.91, 2.4, 9.62], ["Ti", 5.86, 8.61, 3.26], ["Ti", 5.92, 10.28, 6.33], ["Ti", 5.23, 6.97, 5.73], ["Ti", 1.78, 2.82, 2.8], ["Ti", 0.21, 12.28, 4.21], ["W", 9.32, 3.33, 9.52], ["W", 10.38, 12.28, 7.91], ["W", 0.67, 1.18, 11.91], ["W", 3.06, 7.56, 4.2], ["W", 2.43, 1.78, 5.31], ["W", 3.39, 9.07, 9.41], ["W", 1.68, 7.2, 10.48], ["W", 6.21, 4.2, 4.83], ["W", 12.31, 11.6, 11.8], ["W", 0.83, 9.75, 10.46], ["W", 6.78, 5.95, 1.05], ["W", 12.81, 7.26, 4.57], ["W", 6.39, 0.01, 10.27], ["W", 12.77, 12.41, 9.27], ["W", 4.99, 5.97, 3.0], ["W", 4.92, 2.42, 6.22], ["W", 5.32, 0.42, 1.89], ["W", 12.44, 10.83, 6.67], ["W", 1.71, 10.78, 8.13], ["W", 6.37, 11.6, 3.52], ["W", 2.25, 6.4, 6.33], ["W", 10.61, 9.37, 0.91], ["W", 5.29, 4.46, 10.59], ["W", 3.15, 9.39, 11.93], ["W", 3.91, 1.7, 10.3], ["W", 0.73, 0.69, 1.66], ["W", 10.87, 0.8, 10.57], ["W", 7.0, 1.56, 4.31], ["W", 9.02, 5.47, 2.2], ["W", 1.3, 9.38, 5.27], ["W", 5.52, 4.74, 7.62], ["W", 12.1, 7.22, 12.41], ["W", 2.76, 4.59, 10.69], ["W", 8.4, 0.82, 8.71], ["W", 11.0, 0.89, 0.47], ["W", 9.12, 7.28, 0.01], ["W", 8.52, 1.36, 11.61], ["W", 8.74, 8.2, 2.46], ["W", 11.67, 4.45, 8.94], ["W", 9.43, 11.5, 10.22], ["W", 10.76, 5.13, 0.38], ["W", 4.11, 10.13, 4.3], ["W", 1.23, 5.28, 8.63], ["W", 10.95, 3.13, 11.57], ["W", 1.91, 10.41, 2.89], ["W", 3.64, 8.98, 6.87], ["W", 4.93, 0.13, 5.1], ["W", 4.39, 12.36, 11.8], ["W", 2.21, 12.41, 10.47], ["W", 11.11, 1.98, 8.27]]}, "notes_on_the_results": {"doubts": ["A glass began to crystallise in its first quench, and was cooled again faster."]}, "run_times": ["melting and quenching, on the learned potential PET-MAD-XS, 3 runs (140 atoms): 1,331 to 1,762 s each on 4 vCPUs (AMD EPYC).", "relaxations with the learned potential PET-MAD, and not DFT, 3 runs (140 atoms): 21 to 28 s each on 4 vCPUs (Intel Xeon).", "PBEsol relaxation, in VASP, 4 runs (140 atoms): 3,740 to 6,182 s each on 32 vCPUs (AMD EPYC, Intel Xeon).", "r²SCAN single point with optical matrix elements, in VASP, 3 runs (140 atoms): 2,568 to 3,541 s each on 32 vCPUs (AMD EPYC).", "PBEsol single point with optical matrix elements, in VASP, 3 runs (140 atoms): 962 to 1,617 s each on 32 vCPUs (Intel Xeon).", "LDA single point with optical matrix elements, in VASP, 3 runs (140 atoms): 981 to 2,050 s each on 32 vCPUs (AMD EPYC)."]}